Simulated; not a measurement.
{"formula": "Zn2FeRh3O8", "space_group": "R-3m", "property": "infrared spectrum", "method": {"name": "r²SCAN+U (U = 2.5 eV on Fe), from the harmonic vibrations at Γ and the Born charges, with those charges from Berry phases, and with the electronic permittivity in HSE06", "program": "dft", "known_error": "In our tests of r²SCAN on 200 measured infrared and Raman lines of 41 crystals, half of the frequencies were within 1.6% and nine in ten within 7%, soft ones worst, but no intensity was compared with a measurement; none of those tests was on a magnet."}, "notes": ["In our tests HSE06's electronic permittivity was 5% below the measured one in MnO, and 7 to 25% below PBEsol+U's in four oxides.", "By symmetry, the optical modes are 4A1g + 5Eg, seen in Raman spectra alone; 6A2u + 8Eu, seen in infrared spectra alone; and 2A1u + A2g, seen in neither.", "Only a few kinds of bond are examined in naming a mode's motion, so it may also stretch others.", "The magnetic order has less symmetry than the atoms, and the modes are averaged over its domains, so any splitting that it causes is left out.", "The lines are at their harmonic, transverse frequencies. Stability away from Γ wasn't calculated. Intensities are areas, averaged over directions and for a mole of the formula as it's written. A relative one has the largest as 100, and is null where symmetry forbids the line. Brackets give the direction of the field that is absorbed. Only the main shares of the kinetic energy are given.", "The remaining notes are on the crystal's structure and ground state.", "In our tests on oxides, the gap in r²SCAN with a U missed measured ones by 0.5 eV on average, and was about as often too wide as too narrow.", "r²SCAN+U can choose the wrong magnetic order, or give one to a crystal that really has none."], "structure": {"cell": {"a": 6.07, "c": 14.383}, "sites": [["Zn", "6c", 0, 0, 0.3792], ["Fe", "3a", 0, 0, 0], ["Rh", "9d", 0.5, 0, 0.5], ["O", "6c", 0, 0, 0.24], ["O", "18h", 0.1539, 0.8461, 0.0856]], "relaxed_in": "r²SCAN+U (U = 2.5 eV on Fe)", "starting_structure": "a guess, made by putting other elements into another crystal's structure, and relaxing or resizing it with learned potentials"}, "values": {"infrared_active_lines": 14, "strongest_line_cm-1": 529, "its_intensity_km_per_mol": 3597, "total_intensity_km_per_mol": 7985, "highest_polar_longitudinal_frequency_cm-1": 657, "lines": [{"frequency_cm-1": 148, "symmetry": "A2u (∥ c)", "relative_intensity": 0, "raman_active": false, "kinetic_energy": "Zn 50%, Fe 39%"}, {"frequency_cm-1": 152, "symmetry": "Eu (⊥ c)", "relative_intensity": 10, "raman_active": false, "kinetic_energy": "Zn 36%, Rh 30%, Fe 25%"}, {"frequency_cm-1": 167, "symmetry": "A1g", "relative_intensity": null, "raman_active": true, "kinetic_energy": "Zn 97%"}, {"frequency_cm-1": 172, "symmetry": "Eu (⊥ c)", "relative_intensity": 0, "raman_active": false, "kinetic_energy": "Rh 54%, Fe 25%"}, {"frequency_cm-1": 174, "symmetry": "Eg", "relative_intensity": null, "raman_active": true, "kinetic_energy": "Zn 94%"}, {"frequency_cm-1": 179, "symmetry": "A1u", "relative_intensity": null, "raman_active": false, "kinetic_energy": "Rh 83%, O 17%"}, {"frequency_cm-1": 240, "symmetry": "Eu (⊥ c)", "relative_intensity": 0, "raman_active": false, "kinetic_energy": "Rh 44%, Fe 32%, Zn 18%"}, {"frequency_cm-1": 241, "symmetry": "A2u (∥ c)", "relative_intensity": 24, "raman_active": false, "kinetic_energy": "Fe 40%, Zn 28%, Rh 25%"}, {"frequency_cm-1": 301, "symmetry": "Eu (⊥ c)", "relative_intensity": 2, "raman_active": false, "kinetic_energy": "Rh 74%, Zn 15%"}, {"frequency_cm-1": 351, "symmetry": "A2u (∥ c)", "relative_intensity": 5, "raman_active": false, "kinetic_energy": "Rh 86%"}, {"frequency_cm-1": 377, "symmetry": "Eg", "relative_intensity": null, "raman_active": true, "kinetic_energy": "O 98%", "motion": "stretches Fe–O"}, {"frequency_cm-1": 451, "symmetry": "Eu (⊥ c)", "relative_intensity": 4, "raman_active": false, "kinetic_energy": "O 84%, Rh 15%"}, {"frequency_cm-1": 467, "symmetry": "Eu (⊥ c)", "relative_intensity": 0, "raman_active": false, "kinetic_energy": "O 97%"}, {"frequency_cm-1": 468, "symmetry": "A2u (∥ c)", "relative_intensity": 45, "raman_active": false, "kinetic_energy": "O 72%, Rh 26%"}, {"frequency_cm-1": 483, "symmetry": "A1u", "relative_intensity": null, "raman_active": false, "kinetic_energy": "O 83%, Rh 17%"}, {"frequency_cm-1": 485, "symmetry": "A2g", "relative_intensity": null, "raman_active": false, "kinetic_energy": "O 100%"}, {"frequency_cm-1": 490, "symmetry": "A1g", "relative_intensity": null, "raman_active": true, "kinetic_energy": "O 98%"}, {"frequency_cm-1": 491, "symmetry": "Eg", "relative_intensity": null, "raman_active": true, "kinetic_energy": "O 100%"}, {"frequency_cm-1": 508, "symmetry": "Eg", "relative_intensity": null, "raman_active": true, "kinetic_energy": "O 97%"}, {"frequency_cm-1": 529, "symmetry": "Eu (⊥ c)", "relative_intensity": 100, "raman_active": false, "kinetic_energy": "O 78%, Rh 22%"}, {"frequency_cm-1": 551, "symmetry": "A1g", "relative_intensity": null, "raman_active": true, "kinetic_energy": "O 99%", "motion": "stretches Zn–O"}, {"frequency_cm-1": 568, "symmetry": "Eg", "relative_intensity": null, "raman_active": true, "kinetic_energy": "O 99%"}, {"frequency_cm-1": 573, "symmetry": "A2u (∥ c)", "relative_intensity": 9, "raman_active": false, "kinetic_energy": "O 90%", "motion": "stretches Zn–O"}, {"frequency_cm-1": 581, "symmetry": "Eu (⊥ c)", "relative_intensity": 21, "raman_active": false, "kinetic_energy": "O 86%", "motion": "stretches Zn–O"}, {"frequency_cm-1": 616, "symmetry": "A2u (∥ c)", "relative_intensity": 0, "raman_active": false, "kinetic_energy": "O 95%", "motion": "stretches Zn–O"}, {"frequency_cm-1": 630, "symmetry": "A1g", "relative_intensity": null, "raman_active": true, "kinetic_energy": "O 100%", "motion": "stretches Zn–O"}]}, "ground_state": {"method": "r²SCAN+U", "program": "dft", "energy_above_hull_meV_per_atom": 0, "magnetic_order": "antiferromagnetic"}, "notes_on_the_results": {"notes": ["The Born charges, as means over directions and each element's atoms, are 2.37 for Zn, 4.16 for Fe, 2.35 for Rh and −1.99 for O. A line's dipole needn't follow from the mean Born charges, since their principal values run from 3.10 to 6.28 for Fe and from 1.63 to 3.50 for Rh."]}, "run_times": {"this_property": ["r²SCAN+U finite-difference Γ-point phonons with their ground state (28 atoms, 72 k-points, spin-polarised): 24 min on 16 vCPUs (Intel Xeon).", "r²SCAN+U single point with Berry-phase polarisation, 26 runs (28 atoms, 210 k-points, spin-polarised): 26 s to 3.9 min each on 16 vCPUs, summing to 42 min.", "HSE06 single point (28 atoms, 30 k-points, spin-polarised): 44 s on 16 vCPUs (AMD EPYC).", "HSE06 DFPT permittivity and Born charges with their ground state (28 atoms, 30 k-points, further k-points of its own for the field's response, spin-polarised): 13 min on 32 vCPUs (Intel Xeon).", "Together these used 25 vCPU-hours."]}}